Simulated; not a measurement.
{"formula": "La2Ru3Ge", "space_group": "R-3m", "property": "orbital make-up of the electronic states", "method": {"name": "r²SCAN, with Löwdin's projections of the states", "program": "our DFT code", "known_error": "In our tests on 61 crystals, our DFT code and VASP agreed within 0.05 eV on a centre and 1 point on a share nine times in ten, but another choice of orbitals often changes a share by 10 to 60% of itself, and typically moves a centre by 0.1 eV, or by 0.3 for an early metal's d and 0.7 for a metal's p."}, "notes": ["Our DFT code projects the states on free atoms' orbitals, made orthogonal by Löwdin's method, and our own script averages over energy, so counts and shares are approximate.", "A shell's centre is the mean energy of the middle 80% of its filled states, over all its element's atoms, and its marks are the means around their 10% and 90% points. Its count includes its share of the bonds, so a formally empty shell has one too.", "Energies are from the Fermi level, and states are counted down to −12 eV, or −17 for La 5d, Ge 4s and Ge 4p. A shell may have gaps between its marks, so its centre is a mean and needn't be a level. Weight in a distant band can pull a mark far out, and the centre too.", "Densities of states are of both spins, and are converged to about 5%, except beside narrow peaks and in dips. Those at the Fermi level are averaged over about 0.1 eV, so beside a steep edge they take in its tail.", "The rest of the states lies in shells that aren't named, such as most elements' outer s, or in no orbital, as between the atoms. Most metals' empty p shells aren't projected on, so their neighbours' counts and shares take in part of that weight.", "The d shell of La is wide enough to take in part of the neighbours' states, so its weight in the filled states and at the Fermi level can be too high.", "The f shell of La is empty in the free atom, so its count is mixed in from other states, and its weight in the filled states and at the Fermi level depends much on the projection."], "values": {"filled_shells": {"La 5d": {"electrons_per_atom": 2.2, "centre_eV": -2.43, "lower_mark_eV": -5.8, "upper_mark_eV": -0.7}, "La 4f": {"electrons_per_atom": 0.3, "centre_eV": -1.49, "lower_mark_eV": -3.3, "upper_mark_eV": -0.3}, "Ru 4d": {"electrons_per_atom": 7.4, "centre_eV": -1.87, "lower_mark_eV": -3.7, "upper_mark_eV": -0.4}, "Ge 4s": {"electrons_per_atom": 1.3, "centre_eV": -9.27, "lower_mark_eV": -9.7, "upper_mark_eV": -7.3}, "Ge 4p": {"electrons_per_atom": 2.7, "centre_eV": -3.37, "lower_mark_eV": -4.9, "upper_mark_eV": -1.2}}, "states_at_the_fermi_level_per_eV_per_atom": 0.79, "mean_states_per_eV_per_atom_in_ranges_from_the_fermi_level": {"−1.5 to 0 eV": 1.28, "−0.3 to 0 eV": 0.9, "0 to 0.3 eV": 0.74, "0 to 1.5 eV": 0.61}, "shares_at_the_fermi_level_percent": {"Ru 4d": 78, "La 5d": 9, "Ge 4p": 5, "La 4f": 3, "the rest": 5}, "states_at_the_fermi_level_per_eV_per_atom_of_its_element": {"La 5d": 0.21, "La 4f": 0.072, "Ru 4d": 1.23, "Ge 4s": 0.008, "Ge 4p": 0.23}}, "structure": {"cell": {"a": 5.7, "c": 12.062}, "sites": [["La", "6c", 0, 0, 0.3676], ["Ru", "9d", 0.5, 0, 0.5], ["Ge", "3a", 0, 0, 0]], "relaxed_in": "r²SCAN", "starting_structure": "a calculated one from the Alexandria database"}, "ground_state": {"method": "r²SCAN", "program": "our DFT code", "energy_above_hull_meV_per_atom": 73, "magnetic_order": "none"}, "notes_on_the_results": {"notes": ["Within 1.5 eV of the Fermi level the density of states, per eV and atom and averaged over about 0.1 eV, is highest (1.61) at the lower end of that range. Within 1.5 eV of the Fermi level it is lowest (0.50) at +0.50 eV."]}, "run_times": {"this_property": ["Our DFT code, r²SCAN single point with density of states (6 atoms, 8×8×8 k-mesh, 15×15×15 k-mesh for the density of states): 15 s on 16 vCPUs (AMD EPYC)."]}}